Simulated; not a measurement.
{"formula": "KBSe3", "space_group": "Cc", "property": "effective masses", "method": {"name": "r²SCAN+rVV10 without spin–orbit coupling or phonons, as the bare bands' conductivity masses, averaged over each edge's carriers at 300 K", "program": "The DFT code and BoltzTraP2 26.3.1", "known_error": "In our tests against HSE06 with spin–orbit coupling, r²SCAN's mean masses were 8% off for the electrons of 12 semiconductors and 13% off for the holes of nine, which were mostly too light."}, "notes": ["A carrier's mass is the harmonic mean over directions.", "The distance to the next band is the least at one k-point, among the states within 0.1 eV of the edge.", "Coordinates of k are in the reciprocal axes of the conventional cell.", "The remaining notes are on the crystal's structure and ground state.", "The gap in r²SCAN+rVV10 is typically 20 to 30% too narrow, by our tests."], "values": {"electron_mass_mₑ": 1.7, "electron_masses_by_direction_mₑ": {"at 12° from the normal to the ab plane": 0.94, "at 12° from a": 2.0, "along b": 4.9}, "electron_density_of_states_mass_mₑ": 3.5, "effective_density_of_conduction_states_at_300_K_per_cm3": 1.6e+20, "conduction_bottom_at": "near k = (0.04, 0, 0.37)", "distance_to_the_next_conduction_band_eV": 0.0, "hole_mass_mₑ": 1.1, "hole_masses_by_direction_mₑ": {"at 9° from a": 0.75, "along b": 0.98, "at 9° from the normal to the ab plane": 2.8}, "hole_density_of_states_mass_mₑ": 1.7, "effective_density_of_valence_states_at_300_K_per_cm3": 5.6e+19, "valence_top_at": "near k = (0.04, 0, −0.07)", "distance_to_the_next_valence_band_eV": 0.38}, "structure": {"cell": {"a": 7.508, "b": 12.011, "c": 6.172, "beta": 116.38}, "sites": [["K", "4a", 0, 0.1741, 0], ["B", "4a", 0.0412, 0.4767, 0.614], ["Se", "4a", 0.2118, 0.4467, 0.9742], ["Se", "4a", 0.2879, 0.0698, 0.5545], ["Se", "4a", 0.4318, 0.1685, 0.9262]], "relaxed_in": "r²SCAN+rVV10", "starting_structure": "a calculated one from the Alexandria database"}, "ground_state": {"method": "r²SCAN+rVV10", "program": "dft", "energy_above_hull_meV_per_atom": 7, "magnetic_order": "none"}, "run_times": {"this_property": ["r²SCAN+rVV10 single point with band energies, 5 runs (10 atoms, 36 k-points): from 14 s (bands at 288 k-points) to 21 s (bands at 256 k-points) on 16 vCPUs, summing to 86 s.", "r²SCAN+rVV10 single point with band energies, 2 runs (10 atoms, 36 k-points): 14 s (bands at 35 k-points) and 14 s (bands at 2 k-points) on 4 vCPUs.", "BoltzTraP2, band interpolation and Boltzmann transport (10 atoms, 4 bands, 608 irreducible k-points): 30 s on 4 vCPUs (AMD EPYC).", "Together these used 27 vCPU-minutes."]}}